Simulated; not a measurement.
{"material": "amorphous SiO₂/largely crystalline HfO₂ with an oxide layer of 50% In and 50% Li", "family": "dipole layers between amorphous silica and largely crystalline hafnia", "design": {"dopant": "Li", "codopant": "In", "share": 50}, "added_cations_1e14_per_cm2": {"In": 3.63, "Li": 3.63}, "method": "Learned potentials made this structure. NEP89 quenched the two films, and PET-MAD relaxed them, and then, with every mass set to 25 u, melted the middle of the stack at 5000 K, held it at 3200 K for 4.5 ps, cooled it to 1400 K in 9 ps and then to 100 K, and relaxed it. r²SCAN at 500 eV (PAW, Γ point, dipole correction) then relaxed it for up to 12 steps, towards 0.12 eV/Å. Atoms tagged 0 stayed where the potentials put them, and those tagged 2 moved as one body. The undoped stacks' and crystalline oxides' values were calculated beforehand in the DFT code, with the same PAW files. A threshold shift is the vacuum step of a blank, which is the same stack with a layer of HfO₂, less this stack's.", "check_against_measurements": "This method missed its check: for six elements, differences between mean shifts were 0.32 V off, where 0.25 was allowed and predicting no change gives 0.44. That supports a large change's direction, and not its size. The other quantities are unchecked. No measured shift was compared for In. No measured shift was compared for Li.", "limits": "There is no silicon channel, gate metal or fixed charge, and the layer was put at the interface by hand. The potentials have no explicit long-range electrostatics. PET-MAD's energies favour large dipoles more than r²SCAN's do, so it probably exaggerates differences between layers. The slab's free faces can set its gap. The melt's height is fixed by an assumed volume for each oxide, which the added thickness mostly repeats.", "note": "This is one small glass. Its step scatters from glass to glass by 0.6 to 1.2 V, depending on the layer, so only the mean of many is a prediction. A state's shares are as the DFT code divides it among the atoms, and another division would give other shares.", "zero_of_the_shifts": "The blank only adds HfO₂ to HfO₂, which should shift nothing, yet its vacuum step lies 0.26 ± 0.05 V from that of the stack with no layer, for an unknown cause. So the zero of these shifts is unsure by about that much, and those from the blank were mostly more negative than the measured ones.", "threshold_shift_of_all_cells_V": {"mean": -0.662, "standard_error": 0.074, "cells": 127, "mean_from_the_stack_with_no_layer": -0.394}, "r2SCAN": {"vacuum_step_hafnia_less_silica_eV": 0.402, "slab_gap_eV": 2.906, "highest_filled_state_shares": {"O": 0.93, "Si": 0.0, "Hf": 0.07, "In": 0.0, "Li": 0.0}, "lowest_empty_state_shares": {"O": 0.5, "Si": 0.05, "Hf": 0.04, "In": 0.35, "Li": 0.06}, "threshold_shift_V": -0.856, "largest_force_left_eV_per_angstrom": 0.08, "dopants": {"In": {"effective_coordination_number": 4.59, "oxygen_bond_angstrom": 2.116, "share_of_its_oxygens_on_Si": 0.64, "share_of_its_oxygens_on_Hf": 0.36}, "Li": {"effective_coordination_number": 2.93, "oxygen_bond_angstrom": 1.945, "share_of_its_oxygens_on_Si": 0.92, "share_of_its_oxygens_on_Hf": 0.33}}, "Si_O_Si_bridges": 39, "oxygens_on_one_Si": 18, "O_O_bonds": 0}, "structure_from_the_learned_potentials": {"cell_angstrom": [10.5, 10.5, 29.0], "elements": "O O Si Si Si O O O Si O O Si O O Si O Si O Si Si O O O O O Si O Si O O O O Si O Si Si O O Si O O O O Si O O O O O O Si O O Si O O O O O O Si O Si O Si Si O O O Si Si O O O O O O O Hf O O Hf O Hf O Hf Hf O Hf O Hf Hf O O Hf O O O Hf O O O O O O Hf O O Hf O O Hf O O Hf O Hf O Hf O Hf Hf Hf O Hf O Hf O O O Hf O O O O O O O O O Hf O O Hf O In In O In O O O O Li O O Li Li Li In", "tags": "1110001110011001101110100001111000000010001001111010111100111110101110002211112111212211122112112221222112211121111121111221221112121211221111121111111111111111", "positions_angstrom": [[4.579, 10.375, 11.351], [9.504, 0.441, 11.054], [0.517, 6.351, 11.493], [5.177, 0.056, 7.185], [10.236, 8.836, 7.571], [8.065, 0.122, 8.884], [2.395, 3.196, 17.404], [2.016, 0.022, 10.684], [8.767, 2.944, 16.55], [1.141, 4.42, 7.965], [4.697, 5.555, 6.005], [9.912, 2.096, 11.08], [7.174, 2.412, 12.802], [2.021, 5.082, 5.6], [1.091, 3.98, 6.398], [1.593, 5.98, 12.727], [3.036, 10.325, 11.966], [6.965, 6.523, 7.148], [8.875, 9.831, 10.01], [5.106, 5.144, 9.861], [1.159, 6.209, 9.914], [5.476, 10.496, 8.748], [8.166, 6.657, 9.598], [4.266, 1.364, 6.786], [8.49, 2.088, 7.155], [3.159, 6.142, 6.13], [2.283, 10.496, 5.815], [4.989, 0.832, 10.073], [9.892, 5.228, 11.823], [0.8, 2.307, 10.205], [5.67, 6.676, 10.208], [9.384, 10.019, 6.775], [2.674, 8.983, 6.328], [4.204, 9.258, 6.906], [2.622, 1.268, 6.798], [8.585, 3.684, 6.812], [8.774, 4.814, 7.992], [2.877, 6.382, 7.718], [2.128, 1.433, 9.876], [6.706, 0.15, 6.579], [2.934, 7.616, 5.446], [1.292, 8.655, 7.16], [3.224, 2.909, 14.8], [8.154, 0.487, 7.306], [1.854, 2.555, 6.22], [7.746, 8.854, 10.678], [3.448, 4.999, 9.754], [4.243, 8.7, 16.071], [6.034, 4.159, 10.878], [9.471, 7.399, 7.378], [2.739, 3.952, 15.949], [7.084, 4.106, 6.221], [7.19, 6.95, 12.297], [7.049, 2.899, 11.227], [6.278, 1.611, 10.586], [2.624, 8.949, 12.54], [10.009, 3.853, 5.965], [5.543, 4.683, 8.368], [2.747, 1.15, 12.86], [0.058, 7.88, 11.598], [7.155, 7.274, 10.712], [3.999, 4.903, 16.346], [3.2, 1.316, 14.431], [2.164, 1.002, 8.358], [6.293, 7.132, 13.673], [2.068, 5.464, 8.781], [10.226, 2.504, 12.605], [3.708, 1.887, 10.039], [4.76, 6.911, 13.349], [8.352, 6.4, 8.011], [6.032, 5.204, 6.895], [10.206, 9.215, 9.152], [9.38, 3.238, 21.909], [1.875, 10.098, 21.29], [6.746, 8.582, 14.392], [9.81, 8.33, 16.409], [2.943, 7.97, 19.851], [7.627, 6.747, 17.816], [3.317, 8.498, 21.739], [9.547, 6.18, 15.055], [7.57, 4.403, 19.899], [8.029, 7.516, 15.945], [9.959, 8.582, 23.554], [5.845, 3.469, 20.6], [1.905, 1.503, 23.215], [3.086, 1.462, 21.552], [5.586, 9.97, 15.706], [4.856, 5.487, 20.511], [0.648, 6.707, 16.17], [4.134, 3.28, 21.705], [8.692, 1.319, 21.704], [0.794, 10.458, 19.501], [0.29, 8.564, 19.333], [6.816, 4.654, 22.449], [6.018, 0.006, 20.629], [4.882, 3.519, 18.654], [9.771, 6.932, 21.668], [7.218, 7.645, 23.48], [5.942, 6.518, 22.528], [4.74, 0.698, 14.302], [9.886, 10.073, 21.414], [1.51, 3.454, 21.415], [1.986, 8.55, 23.369], [6.757, 2.021, 21.597], [7.655, 4.095, 16.846], [0.632, 6.824, 23.129], [1.729, 6.714, 21.43], [10.269, 0.211, 17.716], [8.637, 5.056, 18.369], [2.305, 4.934, 19.602], [1.898, 4.929, 23.438], [3.754, 1.695, 18.209], [2.168, 1.775, 19.673], [9.683, 10.29, 14.232], [8.279, 10.476, 18.047], [1.604, 8.123, 15.144], [8.725, 5.142, 21.67], [4.96, 6.896, 18.135], [0.744, 3.282, 19.427], [9.815, 3.321, 17.79], [1.065, 6.809, 19.448], [3.029, 5.074, 21.73], [0.517, 3.286, 23.11], [7.741, 9.055, 19.653], [8.388, 8.441, 22.075], [9.901, 1.321, 23.397], [3.593, 8.575, 17.987], [10.113, 4.95, 20.009], [10.16, 1.672, 20.04], [7.385, 10.235, 22.073], [6.351, 7.63, 19.425], [9.922, 5.112, 23.45], [2.544, 10.296, 18.232], [5.402, 8.29, 21.292], [7.425, 6.803, 21.012], [5.221, 9.339, 18.988], [3.947, 6.665, 22.79], [4.313, 10.422, 21.977], [8.167, 1.444, 16.478], [7.424, 1.053, 19.4], [3.915, 5.242, 18.405], [4.698, 1.458, 19.983], [5.021, 0.873, 16.995], [0.693, 10.171, 23.003], [6.829, 6.173, 14.878], [8.846, 1.572, 13.88], [0.542, 9.984, 15.787], [8.559, 2.881, 10.567], [10.352, 4.636, 13.734], [10.339, 6.102, 17.907], [2.265, 6.879, 17.68], [2.222, 0.621, 15.473], [1.48, 4.866, 15.404], [6.015, 4.829, 15.907], [9.466, 3.173, 15.08], [7.227, 9.3, 16.792], [5.71, 1.079, 12.747], [1.128, 8.79, 10.433], [10.048, 9.05, 12.883], [2.85, 7.326, 13.698]]}, "structure_after_r2SCAN": {"cell_angstrom": [10.5, 10.5, 29.0], "elements": "O O Si Si Si O O O Si O O Si O O Si O Si O Si Si O O O O O Si O Si O O O O Si O Si Si O O Si O O O O Si O O O O O O Si O O Si O O O O O O Si O Si O Si Si O O O Si Si O O O O O O O Hf O O Hf O Hf O Hf Hf O Hf O Hf Hf O O Hf O O O Hf O O O O O O Hf O O Hf O O Hf O O Hf O Hf O Hf O Hf Hf Hf O Hf O Hf O O O Hf O O O O O O O O O Hf O O Hf O In In O In O O O O Li O O Li Li Li In", "tags": "1110001110011001101110100001111000000010001001111010111100111110101110002211112111212211122112112221222112211121111121111221221112121211221111121111111111111111", "positions_angstrom": [[4.563, 10.22, 11.287], [9.448, 0.396, 11.061], [0.463, 6.19, 11.465], [5.177, 0.056, 7.185], [10.236, 8.836, 7.571], [8.065, 0.122, 8.884], [2.418, 2.862, 17.245], [1.995, -0.136, 10.581], [8.77, 2.596, 16.446], [1.141, 4.42, 7.965], [4.697, 5.555, 6.005], [9.875, 2.029, 11.052], [7.2, 2.337, 12.797], [2.021, 5.082, 5.6], [1.091, 3.98, 6.398], [1.562, 5.793, 12.659], [3.01, 10.025, 11.833], [6.965, 6.523, 7.148], [8.86, 9.796, 10.005], [5.102, 5.119, 9.867], [1.152, 6.202, 9.892], [5.476, 10.496, 8.748], [8.189, 6.644, 9.584], [4.266, 1.364, 6.786], [8.49, 2.088, 7.155], [3.159, 6.142, 6.13], [2.283, 10.496, 5.815], [4.954, 0.77, 10.093], [9.897, 5.002, 11.71], [0.774, 2.209, 10.2], [5.678, 6.652, 10.174], [9.384, 10.019, 6.775], [2.674, 8.983, 6.328], [4.204, 9.258, 6.906], [2.622, 1.268, 6.798], [8.585, 3.684, 6.812], [8.774, 4.814, 7.992], [2.877, 6.382, 7.718], [2.101, 1.331, 9.895], [6.706, 0.15, 6.579], [2.934, 7.616, 5.446], [1.292, 8.655, 7.16], [3.198, 2.591, 14.633], [8.154, 0.487, 7.306], [1.854, 2.555, 6.22], [7.716, 8.818, 10.663], [3.444, 4.981, 9.744], [4.253, 8.364, 15.898], [6.022, 4.108, 10.865], [9.471, 7.399, 7.378], [2.75, 3.634, 15.804], [7.084, 4.106, 6.221], [7.252, 6.776, 12.226], [7.035, 2.845, 11.236], [6.218, 1.554, 10.652], [2.685, 8.535, 12.151], [10.009, 3.853, 5.965], [5.543, 4.683, 8.368], [2.623, 0.711, 12.864], [-0.072, 7.69, 11.598], [7.163, 7.226, 10.686], [4.038, 4.543, 16.201], [3.199, 0.981, 14.372], [2.164, 1.002, 8.358], [6.306, 6.866, 13.576], [2.068, 5.464, 8.781], [10.216, 2.377, 12.581], [3.664, 1.811, 10.114], [4.781, 6.663, 13.199], [8.352, 6.4, 8.011], [6.032, 5.204, 6.895], [10.206, 9.215, 9.152], [9.407, 2.852, 21.759], [1.901, 9.713, 21.14], [6.77, 8.302, 14.282], [9.808, 8.024, 16.28], [2.987, 7.56, 19.698], [7.651, 6.387, 17.696], [3.344, 8.113, 21.589], [9.559, 5.89, 14.921], [7.601, 4.014, 19.755], [8.035, 7.182, 15.857], [9.986, 8.197, 23.404], [5.883, 3.076, 20.463], [1.932, 1.118, 23.065], [3.113, 1.077, 21.402], [5.6, 9.642, 15.574], [4.896, 5.114, 20.351], [0.678, 6.417, 16.04], [4.161, 2.895, 21.555], [8.719, 0.934, 21.554], [0.824, 10.077, 19.366], [0.327, 8.183, 19.177], [6.843, 4.269, 22.299], [6.028, -0.38, 20.495], [4.899, 3.132, 18.514], [9.798, 6.547, 21.518], [7.245, 7.26, 23.33], [5.969, 6.133, 22.378], [4.744, 0.409, 14.185], [9.912, 9.688, 21.264], [1.537, 3.069, 21.265], [2.013, 8.165, 23.219], [6.775, 1.628, 21.457], [7.656, 3.749, 16.728], [0.658, 6.439, 22.979], [1.755, 6.328, 21.28], [10.279, -0.117, 17.605], [8.66, 4.699, 18.24], [2.335, 4.565, 19.449], [1.924, 4.544, 23.288], [3.761, 1.338, 18.068], [2.186, 1.408, 19.517], [9.712, 10.055, 14.136], [8.284, 10.104, 17.928], [1.587, 7.883, 14.994], [8.752, 4.756, 21.52], [4.99, 6.521, 17.97], [0.754, 2.903, 19.303], [9.814, 2.951, 17.686], [1.084, 6.425, 19.302], [3.056, 4.689, 21.58], [0.544, 2.901, 22.959], [7.765, 8.681, 19.491], [8.414, 8.056, 21.925], [9.928, 0.936, 23.247], [3.623, 8.2, 17.84], [10.144, 4.59, 19.853], [10.188, 1.29, 19.914], [7.412, 9.85, 21.923], [6.363, 7.251, 19.281], [9.948, 4.727, 23.3], [2.564, 9.898, 18.122], [5.429, 7.904, 21.142], [7.449, 6.422, 20.859], [5.241, 8.954, 18.843], [3.974, 6.28, 22.64], [4.34, 10.037, 21.827], [8.166, 1.097, 16.328], [7.432, 0.691, 19.257], [3.955, 4.862, 18.272], [4.703, 1.062, 19.833], [5.046, 0.51, 16.884], [0.72, 9.786, 22.853], [6.828, 5.869, 14.748], [8.853, 1.323, 13.81], [0.553, 9.71, 15.701], [8.523, 2.807, 10.529], [10.369, 4.371, 13.634], [10.345, 5.762, 17.74], [2.279, 6.536, 17.506], [2.286, 0.314, 15.491], [1.505, 4.574, 15.272], [6.036, 4.483, 15.758], [9.506, 2.884, 15.018], [7.211, 8.946, 16.681], [5.718, 0.999, 12.693], [1.122, 8.557, 10.502], [9.753, 8.596, 12.991], [2.88, 7.118, 13.588]]}, "run_times": ["melt and quench of 2 cells with the learned potential PET-MAD, 64 runs (160 atoms): 4,083 to 8,524 s each on 4 vCPUs (AMD EPYC).", "r²SCAN relaxation, 127 runs (160 atoms): 105 to 904 s each on 16 vCPUs (AMD EPYC, Intel Xeon).", "HSE06 single point, 4 runs (160 atoms): 442 to 1,433 s each on 16 vCPUs (AMD EPYC, Intel Xeon)."]}